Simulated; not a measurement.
{"series": "Si3H8* + F* → SiH3SiH2SiH2* + HF* on C54-TiSi₂(111)", "what_changes": "the layer that covers the face", "about": "These values are gathered from the members' own records, and the series may have further members that aren't given here. A pair of members is compared in the methods that have both. The methods disagree on it if two put it in opposite orders, each by more than any stated margin, and it's otherwise too close to tell if one is within that margin. Signs are counted likewise. A percentage is null where the mean size is within the margin. Agreement between methods doesn't show that they're right.", "quantities": [{"quantity": "the top above the reactants, in eV", "methods_and_checks": ["Plane-wave PAW DFT. rev-vdW-DF2 made the structures and vibrations, from starts that learned potentials proposed, and r²SCAN+rVV10, optB88-vdW and RPBE are single points on those structures. optB88-vdW is close kin to rev-vdW-DF2, so their agreement shows little. RPBE has no dispersion, so it binds large fragments too weakly, to the slab and to each other. A star marks what is adsorbed. Energies are electronic, with no zero-point energy unless they say so. PET-MAD ran with D3 dispersion. A covered cell keeps its whole layer, and no barrier to getting through that is counted. Against 15 barriers of small molecules on Ru, Rh, Ir and NiAl, derived from measurements (three are those of functionals that match molecular beams, one of them RPBE), the mean absolute error was 0.41 eV (46% of the mean size) in rev-vdW-DF2, 0.50 (55%) in r²SCAN+rVV10, 0.35 (39%) in optB88-vdW and 0.16 (18%) in RPBE. On average rev-vdW-DF2 put the 7 from the gas 0.56 eV (77%) too low, the 5 splittings on the surface 0.29 eV (31%) too low and the 3 recombinations 0.28 eV (22%) too high. In rev-vdW-DF2, 29 differences between them of over 0.2 eV (0.87 on average) were 58% off, and 86% had the right sign. So rev-vdW-DF2 missed our pass mark (0.2 eV and 25%, with differences under 50% off and 85% right in sign). RPBE met it. Trends between faces are barely tested. No measured case had a halogen, a precursor or a large ligand, or was on Mo or a silicide. That check is of clean faces. Among spectators only two values were checked, water's binding among O on Ru and CO's barrier to burning among O on Rh (with 0.44 of a layer, against the measured 0.5), and the mean absolute error was 0.18 eV (20% of the mean size) in rev-vdW-DF2, 0.33 (37%) in r²SCAN+rVV10, 0.18 (21%) in optB88-vdW and 0.27 (30%) in RPBE. These are too few for a pass."], "members": [{"member": "none", "rev-vdW-DF2": 1.47, "r²SCAN+rVV10": 1.65, "optB88-vdW": 1.55, "RPBE": 1.52}, {"member": "F*, 18 in the cell, or 13.2 a nm²", "note": "Its own record lists doubts. ", "rev-vdW-DF2": 2.56, "r²SCAN+rVV10": 2.81, "optB88-vdW": 2.72, "RPBE": 2.76}], "agreement": {"margin": 0.05, "all methods but RPBE": {"on_each_member's_sign": {"agree": 2, "disagree": 0}, "on_each_pair's_order": {"agree": 1, "disagree": 0}}, "all methods": {"on_each_member's_sign": {"agree": 2, "disagree": 0}, "on_each_pair's_order": {"agree": 1, "disagree": 0}}, "r²SCAN+rVV10 against rev-vdW-DF2": {"on_each_member's_sign": {"agree": 2, "disagree": 0}, "on_each_pair's_order": {"agree": 1, "disagree": 0}, "mean_difference": 0.215, "mean_absolute_difference_as_percent_of_the_mean_size": 10.7, "mean_absolute_difference_in_changes_between_members_as_percent_of_their_mean_size": 6.4}, "optB88-vdW against rev-vdW-DF2": {"on_each_member's_sign": {"agree": 2, "disagree": 0}, "on_each_pair's_order": {"agree": 1, "disagree": 0}, "mean_difference": 0.12, "mean_absolute_difference_as_percent_of_the_mean_size": 6.0, "mean_absolute_difference_in_changes_between_members_as_percent_of_their_mean_size": 7.3}, "RPBE against rev-vdW-DF2": {"on_each_member's_sign": {"agree": 2, "disagree": 0}, "on_each_pair's_order": {"agree": 1, "disagree": 0}, "mean_difference": 0.125, "mean_absolute_difference_as_percent_of_the_mean_size": 6.2, "mean_absolute_difference_in_changes_between_members_as_percent_of_their_mean_size": 13.8}}}]}